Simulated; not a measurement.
{"series": "Capture at the levels of Os_Al in wurtzite AlN", "what_changes": "the charge", "about": "These values are gathered from the members' own records, and the series may have further members that aren't given here. A pair of members is compared in the methods that have both. The methods disagree on it if two put it in opposite orders, each by more than any stated margin, and it's otherwise too close to tell if one is within that margin. Signs are counted likewise. A percentage is null where the mean size is within the margin. Agreement between methods doesn't show that they're right.", "quantities": [{"quantity": "the level above the valence band, in eV", "methods_and_checks": ["DFT, in supercells of 120 to 224 sites, with the screened hybrid HSE06, r²SCAN with 1/ε∞ of exact exchange (DD-r²SCAN), the middle-range hybrid HISS and plain r²SCAN. Each has its own band edges and its own curves, along the line between the two charges' minima. A small v is a vacancy. HSE06's levels passed their lab check, missing 55 measured ones, mostly in Si, Ge and GaN, by 0.13 eV on average (10% of the gap), while HISS's and r²SCAN's failed it. HSE06's differences within a host missed by 0.14 eV, nearly their own mean size, its only three in oxides were about 0.4 eV too shallow, and no gate oxide or silicon nitride was checked."], "members": [{"member": "(+3/+2)", "HSE06": 0.51, "HISS": 0.76, "r²SCAN": 0.15}, {"member": "(+2/+1)", "note": "Its own record has further notes.", "HSE06": 1.36, "DD-r²SCAN": 1.82, "HISS": 1.68, "r²SCAN": 0.96}, {"member": "(+1/0)", "HSE06": 3.19, "DD-r²SCAN": 3.62, "HISS": 3.58, "r²SCAN": 2.69}, {"member": "(0/-1)", "HSE06": 3.84, "DD-r²SCAN": 4.32, "HISS": 4.29, "r²SCAN": 3.36}, {"member": "(-1/-2)", "note": "Its own record has further notes.", "HSE06": 4.54, "DD-r²SCAN": 4.94, "HISS": 5.08, "r²SCAN": 3.89}, {"member": "(-2/-3)", "HSE06": 5.26, "DD-r²SCAN": 5.87, "HISS": 6.0, "r²SCAN": 4.59}]}, {"quantity": "the mean of the two charges' relaxation energies, in eV", "methods_and_checks": ["DFT, in supercells of 120 to 224 sites, with the screened hybrid HSE06, r²SCAN with 1/ε∞ of exact exchange (DD-r²SCAN), the middle-range hybrid HISS and plain r²SCAN. Each has its own band edges and its own curves, along the line between the two charges' minima. A small v is a vacancy. These missed their lab check: 20 in HSE06, mostly in GaN, were too large by 0.17 eV on average (53% of their mean), as an offset and not a factor, though changes within a host were good to 28%."], "members": [{"member": "(+3/+2)", "HSE06": 0.69, "DD-r²SCAN": 0.73, "HISS": 0.77, "r²SCAN": 0.63}, {"member": "(+2/+1)", "note": "Its own record has further notes.", "HSE06": 0.67, "DD-r²SCAN": 0.7, "HISS": 0.73, "r²SCAN": 0.63}, {"member": "(+1/0)", "HSE06": 0.78, "DD-r²SCAN": 0.82, "r²SCAN": 0.74}, {"member": "(0/-1)", "HSE06": 0.71, "DD-r²SCAN": 0.72, "HISS": 0.76, "r²SCAN": 0.66}, {"member": "(-1/-2)", "note": "Its own record has further notes. HISS's rests on an extended curve.", "HSE06": 1.18, "DD-r²SCAN": 1.19, "HISS": 1.31, "r²SCAN": 1.1}, {"member": "(-2/-3)", "HSE06": 0.92, "HISS": 1.01, "r²SCAN": 0.9}]}, {"quantity": "the classical barrier to capturing an electron, in eV, where the level is in the gap and the curves give one under 2.5", "methods_and_checks": ["DFT, in supercells of 120 to 224 sites, with the screened hybrid HSE06, r²SCAN with 1/ε∞ of exact exchange (DD-r²SCAN), the middle-range hybrid HISS and plain r²SCAN. Each has its own band edges and its own curves, along the line between the two charges' minima. A small v is a vacancy. These missed their lab check: half of 16 in HSE06 were 0.12 to 2.3 eV where the measured activation energy is under 0.09, so a high one doesn't show that the real capture is slow."], "members": [{"member": "(+3/+2)", "note": "HSE06's is over 2.5."}, {"member": "(+2/+1)", "note": "Its own record has further notes. HSE06's is over 2.5."}, {"member": "(+1/0)", "note": "HSE06's, DD-r²SCAN's, HISS's and r²SCAN's rest on an extended curve."}, {"member": "(0/-1)"}, {"member": "(-1/-2)", "note": "Its own record has further notes.", "HSE06": 0.02, "DD-r²SCAN": 0.03, "HISS": 0.0, "r²SCAN": 0.03}, {"member": "(-2/-3)", "DD-r²SCAN": 0.01, "HISS": 0.04}]}, {"quantity": "the classical barrier to capturing a hole, in eV, where the level is in the gap and the curves give one under 2.5", "methods_and_checks": ["DFT, in supercells of 120 to 224 sites, with the screened hybrid HSE06, r²SCAN with 1/ε∞ of exact exchange (DD-r²SCAN), the middle-range hybrid HISS and plain r²SCAN. Each has its own band edges and its own curves, along the line between the two charges' minima. A small v is a vacancy. These missed their lab check: half of 16 in HSE06 were 0.12 to 2.3 eV where the measured activation energy is under 0.09, so a high one doesn't show that the real capture is slow."], "members": [{"member": "(+3/+2)", "HSE06": 0.01, "DD-r²SCAN": 0.02, "HISS": 0.0, "r²SCAN": 0.09}, {"member": "(+2/+1)", "note": "Its own record has further notes. HSE06's, DD-r²SCAN's, HISS's and r²SCAN's rest on an extended curve.", "r²SCAN": 0.05}, {"member": "(+1/0)"}, {"member": "(0/-1)", "note": "HSE06's is over 2.5."}, {"member": "(-1/-2)", "note": "Its own record has further notes. HSE06's is over 2.5."}, {"member": "(-2/-3)", "note": "HSE06's is over 2.5."}]}]}